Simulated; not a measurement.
{"material": "amorphous Mo₅₁W₄₉", "nominal_atomic_percent": {"Mo": 51.0, "W": 49.0}, "how_its_cells_were_made": "The learned potential PET-MAD-S 1.6 cooled 6 melts of about 100 atoms (starting temperature 2600 to 3000 K) at 21 to 210 K/ps, with its pressure corrected to DFT's, to 45% of their starting temperature, and then to 300 K in a few ps. VASP, in r²SCAN at one k-point, without spin, then relaxed each glass's atoms and volume at 0 K. So fast a quench leaves more disorder than a real glass has, and the composition may really crystallise or unmix.", "cell": "Number 5 of 5. One cell's values scatter about the glass's.", "atoms_in_the_cell": {"Mo": 51, "W": 49}, "structure": {"method": "A learned potential's quench, relaxed in r²SCAN by VASP.", "cubic_cell_side_angstrom": 11.757, "positions_angstrom": {"Mo": [[0.36, 4.28, 10.82], [5.36, 1.26, 9.94], [3.25, 2.04, 3.15], [8.78, 9.3, 11.6], [2.08, 0.29, 1.11], [2.41, 11.66, 4.04], [0.39, 9.89, 3.39], [10.38, 5.85, 6.72], [2.82, 11.65, 6.72], [7.61, 7.23, 3.39], [5.55, 7.75, 5.91], [1.68, 7.12, 10.63], [9.68, 4.66, 9.09], [8.95, 3.08, 6.83], [1.4, 9.56, 8.4], [3.22, 6.48, 5.19], [9.18, 10.43, 6.29], [10.04, 6.36, 2.24], [10.52, 1.23, 6.3], [0.18, 6.51, 8.66], [1.77, 3.19, 1.4], [6.81, 10.08, 6.97], [4.24, 1.8, 0.52], [2.78, 9.12, 5.39], [8.23, 7.76, 6.36], [6.75, 0.45, 0.19], [11.07, 9.03, 10.28], [4.78, 3.66, 9.85], [10.83, 11.18, 1.14], [11.74, 5.99, 4.17], [6.44, 9.17, 1.54], [5.1, 11.49, 2.66], [3.96, 3.87, 5.26], [10.81, 3.81, 2.4], [7.78, 2.52, 10.0], [0.21, 1.42, 3.18], [9.0, 5.17, 4.62], [8.42, 9.58, 8.93], [1.64, 4.16, 3.84], [6.15, 2.93, 7.48], [2.11, 2.29, 10.45], [0.38, 11.64, 10.49], [10.3, 8.36, 4.69], [3.84, 8.85, 9.96], [7.47, 5.38, 7.05], [11.75, 8.45, 1.1], [1.75, 7.75, 3.17], [6.21, 10.55, 9.78], [4.46, 6.29, 10.16], [9.23, 11.74, 10.81], [0.99, 0.91, 8.16]], "W": [[3.55, 7.75, 0.68], [0.17, 3.51, 7.97], [8.14, 6.68, 0.52], [4.52, 10.59, 0.06], [7.83, 4.47, 2.4], [3.29, 2.56, 7.77], [6.56, 1.83, 2.57], [11.18, 3.55, 5.22], [6.44, 3.56, 0.23], [5.84, 5.62, 4.36], [10.57, 8.57, 7.56], [10.61, 6.56, 11.16], [4.9, 10.5, 5.09], [1.79, 9.77, 11.59], [3.18, 9.81, 2.41], [4.79, 1.44, 5.09], [8.1, 0.66, 8.08], [11.43, 1.93, 0.27], [3.25, 4.79, 0.07], [0.91, 5.9, 1.3], [8.94, 1.99, 1.07], [3.35, 5.73, 2.66], [6.85, 3.33, 4.91], [10.62, 11.17, 8.39], [7.44, 0.56, 5.15], [9.14, 2.25, 3.84], [6.07, 7.7, 8.39], [10.4, 2.03, 9.44], [3.13, 11.6, 9.68], [9.36, 4.23, 11.67], [1.61, 2.0, 5.69], [6.95, 5.24, 9.69], [7.39, 9.72, 4.19], [4.28, 9.73, 7.63], [6.33, 8.14, 10.94], [2.98, 7.31, 7.86], [5.33, 0.46, 7.48], [0.3, 10.63, 5.98], [1.64, 4.95, 6.52], [9.35, 8.97, 2.33], [4.85, 8.08, 3.42], [4.7, 5.28, 7.42], [0.83, 7.72, 6.12], [8.17, 11.48, 2.22], [4.98, 3.81, 2.51], [8.82, 7.07, 9.25], [2.37, 4.85, 9.12], [5.71, 6.21, 1.37], [10.07, 11.36, 3.96]]}}, "density": {"method": "The volume that VASP's r²SCAN gave after the learned potential's quench.", "known_error": "Against 31 measured amorphous metals it was 3% high on average, and its root-mean-square error in a change was 9%.", "g_per_cm3": 14.2}, "resistivity": {"method": "Calculated by the Kubo–Greenwood formula, in r²SCAN without spin, by our plane-wave PAW DFT code, at 500 eV on a shifted 3×3×3 mesh. The formula's delta function is broadened to a half-width of 0.1 eV at 1/e of its height. The conductivity is averaged over the axes. The structure is VASP's relaxed one, with no thermal motion, so the temperature enters only by the Fermi function. Spin–orbit coupling, localisation beyond the cell, and a real sample's impurities, voids and surfaces are left out.", "known_error": "It narrowly missed our bar on 93 measured amorphous metals with under 40% of Mn, Fe and Co. It was about 10% low on average, and the root-mean-square error of the logarithm was 26% (32% among films), against 53% for one constant. By a split made afterwards, the 71 that are based on transition metals give 21% against 28%, with 83% of clearly different pairs in the right order, where our bar is 85%. All ten that measure over 300 µΩ cm came out at 0.4 to 0.7 of that. Only one of the 93 held nitrogen, and none was a boride or phosphide of an early transition metal.", "cautions": ["Some of these results are doubtful; see the notes after them."], "at_300_k_microohm_cm": 106.0, "at_other_broadenings_microohm_cm": {"0.05 eV": 106.0, "0.2 eV": 108.0, "0.4 eV": 106.0}, "notes_on_the_results": {"cautions": ["In this cell, Bragg reflections are stronger than in most of our glasses, and such partial order can lower the resistivity.", "Among the checked alloys that were calculated at 100 to 200 µΩ cm, one constant did as well as this method (22%), so a small difference from another such alloy may not be real."]}}, "density_of_states": {"method": "Our sums over the same levels, in r²SCAN without spin, by our plane-wave PAW DFT code, each broadened by exp(−x²/s²) with s = 0.15 eV, and counting both spins.", "known_error": "It wasn't checked against measurements. A measured Sommerfeld coefficient is larger than the bare one, by the electrons' coupling to vibrations and spins.", "at_the_fermi_level_per_ev_and_atom": 0.79}, "run_times": ["r²SCAN ground state and Kubo–Greenwood sums in our DFT code (100 atoms): 309 s on 16 vCPUs (AMD EPYC)."]}